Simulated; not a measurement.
{"material": "monolayer ZrSe₂ on Ni(110)", "family": "contacts to monolayer semiconductors", "design": {"channel": "ZrSe2", "contact": "Ni", "face": "(110)"}, "method": "r²SCAN+rVV10 with PAW at 420 eV and 0.1 eV of Gaussian smearing relaxes one sheet on a slab at least 6.5 Å thick, from a structure that the learned potential PET-MAD has chosen and relaxed. A metal's values are the mean of two thicknesses. The free sheet's band edges are HSE06's, with spin–orbit shifts from r²SCAN in VASP.", "check_against_measurements": {"summary": "Against published spectra of 18 monolayers on clean conductors (such as those of Bruix et al.), hole barriers were 0.20 eV off (root mean square, and 0.64 at worst), and the change from one channel to another 0.13 eV off, while three monolayer transistors' electron barriers (Xing et al. and Liu et al.) were 0.16 to 0.63 eV under the calculated ones. The change from one contact to another is much less sure: in those spectra it was 0.23 eV off, no better than predicting no change (0.20), and in devices, mostly of thicker flakes that were calculated as one sheet, it was 0.34 eV off against 0.42, a gain that rests on one laboratory's series, with only 5 of 14 large calculated changes measured at half their size or more. One more measured contact gave no result, as its relaxation didn't settle. A later comparison, with one spectrum each of MoSSe, WSSe, PtTe₂, phosphorene, arsenene and PbI₂ (such as that of Sakano et al.), was worse: their hole barriers were 0.38 eV off (0.73 for phosphorene), and a change of channel 0.41 eV, against 0.73 for predicting none. Beyond those, only the dichalcogenides of Mo and W, PtSe₂, InSe and GaSe were compared. The other properties, the metallic compounds and most of the other contacts weren't.", "properties": {"electron barrier": {"bar": "missed, with an error of 0.23 eV in a change of contact in spectra, against 0.20 for predicting no change, though it met the bar in devices and, over all the spectra, for a change of channel", "least_change_taken_as_resolved": "0.45 eV"}, "hole barrier": {"bar": "missed, with an error of 0.23 eV in a change of contact in spectra, against 0.20 for predicting no change, though it met the bar in devices and, over all the spectra, for a change of channel", "least_change_taken_as_resolved": "0.45 eV"}}, "failed": {"a barrier's change between two contacts, against spectra": "an error in a change of 0.23 eV, against a bar of 0.40 and 0.20 for predicting no change, though it beat that against devices"}}, "no_result": "The electrons did not reach self-consistency.", "run_times": ["starting structure from the learned potential PET-MAD, 2 runs (145 to 161 atoms): 122 to 188 s each on 16 vCPUs (Intel Xeon)."]}